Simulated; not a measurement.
{"formula": "(NH4)2PdCl6", "space_group": "Fm-3m", "property": "spin–orbit splittings at the band edges", "method": {"name": "r²SCAN with spin–orbit coupling", "program": "dft", "known_error": "In our tests on 11 semiconductors with no atom heavier than tellurium, r²SCAN's split-off energies were typically 5% under the measured ones (in Carrier and Wei, arXiv:cond-mat/0403409), while its gaps are usually too narrow, and its spin splittings have had only one test against measurement (Sakano et al., arXiv:1205.3005)."}, "notes": ["The bands, and so the gap, were made self-consistent with spin–orbit coupling, with no atom moved.", "The crystal has an inversion, which with time reversal keeps every level twofold, so no band's spins are split."], "caution": "The crystal's structure or ground state is in some doubt; see the notes after the results.", "structure": {"cell": {"a": 9.697}, "sites": [["N", "8c", 0.25, 0.25, 0.25], ["H", "32f", 0.311, 0.311, 0.311], ["Pd", "4a", 0, 0, 0], ["Cl", "24e", 0.2401, 0, 0]], "relaxed_in": "r²SCAN+rVV10", "starting_structure": "a calculated one from the Materials Project"}, "values": {"r²SCAN_gap_without_the_coupling_eV": 1.22, "r²SCAN_gap_with_the_coupling_eV": 1.2, "valence_top_at": "Γ", "conduction_bottom_at": "X", "valence_split_off_energy_eV": 0.069, "valence_spin_splitting_meV": 0, "valence_spin_splitting_coefficient_α_eV_Å": 0, "conduction_spin_splitting_meV": 0, "conduction_spin_splitting_coefficient_α_eV_Å": 0}, "ground_state": {"method": "r²SCAN+rVV10", "program": "dft", "energy_above_hull_meV_per_atom": 5, "magnetic_order": "none"}, "notes_on_the_results": {"notes": ["Without the coupling, the valence edge at Γ is a threefold level. With it, the edge there is fourfold, counting spins, and a twofold level lies 69 meV lower, which is the split-off energy.", "Without the coupling, the conduction edge isn't a threefold level that lies clear of the other bands, so it gets no split-off energy.", "The remaining notes are on the crystal's structure and ground state.", "The crystal lies 5 meV per atom above another structure of this formula, one from the Materials Project in space group P2_1/c.", "In our tests on crystals of molecules, so narrow a gap in r²SCAN+rVV10 was typically 25 to 40% narrower than HSE06's."]}, "run_times": {"this_property": ["r²SCAN single point, 2 runs (17 atoms): 7 s (4×4×4 k-mesh) and 10 s (6×6×6 k-mesh) on 4 vCPUs (Intel Xeon).", "r²SCAN single point with band energies, 2 runs (17 atoms, 4×4×4 k-mesh): 6 s (bands at 5 k-points) and 8 s (bands at 20 k-points) on 4 vCPUs (Intel Xeon).", "r²SCAN+SOC single point with band energies (17 atoms, 4×4×4 k-mesh, with a search for the band edges over many further k-points): 11 s on 16 vCPUs (Intel Xeon).", "Together these used 5.0 vCPU-minutes."]}}